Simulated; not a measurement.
{"formula": "LiCeYS4", "space_group": "Imma", "property": "band gap", "method": {"name": "HSE06, without phonons or spin–orbit coupling, but for the values that name the coupling", "program": "dft", "known_error": "In our three tests on gaps that end in an empty f level, HSE06 without spin–orbit coupling lay 0 to 1.1 eV above the measured optical gap."}, "notes": ["Coordinates of k are in the reciprocal axes of the conventional cell.", "The remaining notes are on the crystal's structure and ground state.", "r²SCAN leaves the 4f electron of trivalent Ce at the Fermi level, which can make an insulator a metal. A partly filled 4f shell has several states in r²SCAN, and a calculation can end in one that is up to 0.1 eV per atom above the lowest."], "caution": "The crystal's structure or ground state is in some doubt; see the notes after the results.", "structure": {"cell": {"a": 7.828, "b": 8.101, "c": 11.129}, "sites": [["Li", "4e", 0, 0.25, 0.6343], ["Ce", "4a", 0, 0, 0], ["Y", "4c", 0.25, 0.25, 0.25], ["S", "8h", 0, 0.0153, 0.2428], ["S", "8i", 0.2355, 0.25, 0.0042]], "relaxed_in": "r²SCAN+rVV10", "starting_structure": "a calculated one from the Alexandria database"}, "values": {"band_gap_eV": 2.28, "gap_type": "indirect", "valence_top_at": "Γ", "conduction_bottom_at": "zone-boundary point k = (0, 0, 1)", "least_direct_gap_eV": 2.32, "least_direct_gap_at": "zone-boundary point k = (0, 0, 1)", "band_gap_with_spin_orbit_eV": 2.2}, "ground_state": {"method": "r²SCAN+rVV10", "program": "dft", "energy_above_hull_meV_per_atom": 84, "band_gap_eV": 1.35, "magnetic_order": "none"}, "notes_on_the_results": {"notes": ["The gap with spin–orbit coupling is HSE06's, less the 0.08 eV that the coupling takes from the gap in r²SCAN on this structure.", "The remaining notes are on the crystal's structure and ground state.", "Its Ce comes out tetravalent, with no moment, which is doubtful in a compound without N, O, F or Cl: in our tests Ce was trivalent in all 30 such compounds that had a gap and a measured structure, though most of their formulas ask for that. So the real crystal, if it exists, may have moments on Ce, and then a narrower gap or none, whatever the method's usual error."]}, "run_times": {"this_property": ["HSE06 single point with band energies (14 atoms, 48 k-points, bands at 3 k-points): 2.1 min on 16 vCPUs (Intel Xeon).", "r²SCAN single point, 2 runs (14 atoms): 7 s (3×3×3 k-mesh) and 26 s (5×5×5 k-mesh) on 4 vCPUs.", "r²SCAN single point with band energies (14 atoms, 3×3×3 k-mesh, bands at 55 k-points): 8 s on 16 vCPUs (Intel Xeon).", "r²SCAN single point with band energies (14 atoms, 3×3×3 k-mesh, bands at 29 k-points): 21 s on 4 vCPUs (Intel Xeon).", "r²SCAN+SOC single point with band energies (14 atoms, 3×3×3 k-mesh, with a search for the band edges over many further k-points): 11 s on 16 vCPUs (Intel Xeon).", "Together these used 43 vCPU-minutes.", "Of these, the runs added for a study of the band edges with spin–orbit coupling (methods run: r²SCAN, r²SCAN+SOC) used 8.7 vCPU-minutes.", "A calculation may also rest on runs that weren't added for it."]}}